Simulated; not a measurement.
{"formula": "FeP4", "space_group": "P2_1/c", "property": "each d shell's own U and V, and the gap and moments with them", "method": {"name": "linear response for U and V in r²SCAN, starting from the crystal as relaxed in r²SCAN", "program": "dft", "settings": {"element": "Fe"}, "run_in": "r²SCAN+U+V", "as_run": ["The DFT code calculated U and V by linear response in r²SCAN, without spin and with no atom moved, and repeated that until they were self-consistent."], "by_quantity": ["band gap: r²SCAN with its own U and V"], "in_general": "U, the repulsion within a d shell, and V, that with the ligands' p shells, come from their occupations' response to shifted levels, self-consistently in r²SCAN, on the ground state's structure and magnetic order. A U belongs to its functional and orbitals, here the 2+ ions'. Gaps missed measured ones by 0.4 eV on average in chlorides, bromides and chalcogenides, and 1 in oxides. MnF₂'s is over 3 eV too narrow. The DFT code calculates the states, their responses and each U and V. Our own scripts take means, gaps and orbitals' shares from its outputs, and the middle of any V that it gives only as a range.", "caveats": ["U and V are calculated, but the orbitals on which they act were chosen here partly for giving gaps nearer to some measured ones, perhaps including this crystal's."]}, "notes": ["The DFT code calculated U and V by linear response in r²SCAN, without spin and with no atom moved, and repeated that until they were self-consistent."], "values": {"mean_U_by_linear_response_in_r²SCAN_in_eV": 7.71, "mean_V_to_the_ligands_by_linear_response_in_r²SCAN_in_eV": 0.54, "band_gap_by_r²SCAN+U+V_in_eV": 1.39, "band_gap_by_r²SCAN+U_with_its_own_U_and_no_V_in_eV": 1.27, "largest_moment_of_an_atom_by_r²SCAN+U+V_in_μB": 0}, "structure": {"cell": {"a": 4.615, "b": 13.641, "c": 6.997, "beta": 101.57}, "sites": [["Fe", "2a", 0, 0, 0], ["Fe", "4e", 0.1426, 0.1695, 0.3812], ["P", "4e", 0.0725, 0.7249, 0.8644], ["P", "4e", 0.1961, 0.5535, 0.2506], ["P", "4e", 0.2636, 0.6129, 0.6953], ["P", "4e", 0.3455, 0.1072, 0.1465], ["P", "4e", 0.3686, 0.056, 0.5706], ["P", "4e", 0.4927, 0.2195, 0.9686]], "relaxed_in": "r²SCAN", "starting_structure": "a calculated one from the Materials Project"}, "notes_on_the_results": {"notes": ["U: Fe1 7.69 and Fe2 7.73 eV. V: Fe–P 0.59 eV at 2.16 Å and 0.51 eV at 2.33 Å, with 0.48 to 0.60 eV at lengths between.", "Raising the d levels of one Fe atom drives electrons out of its shell at 0.377 per eV with the potential held, and at 0.101 once the other electrons have responded. U is roughly the difference of those two rates' reciprocals.", "Occupations of the natural d orbitals, out of 1: Fe1, 6.86 electrons, 0.95, 0.92, 0.89, 0.34, 0.32 of each spin; Fe2, 6.87 electrons, 0.93 × 2, 0.90, 0.36, 0.31 of each spin.", "Band gap: U and V give 1.39 eV, the same U alone gives 1.27 eV, and plain r²SCAN gives 1.22 eV.", "Within 0.3 eV of the k-mesh's band edges, the valence band is 79% P p and 13% Fe d, and the conduction band 59% P p, 17% Fe d and 24% other orbitals. Here d is counted on the 2+ ions' orbitals, and the other orbitals are all the rest, such as s bands and the other cations' empty shells."]}, "run_times": {"this_calculation": ["r²SCAN+U+V self-consistent Hubbard parameters by DFPT with ground states and bands (30 atoms, 6 k-points, 6-point q-mesh): 19 min on 16 vCPUs (AMD EPYC)."]}}